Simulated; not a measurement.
{"formula": "Mg2ZrPd8", "space_group": "C2/m", "property": "electric field gradients and quadrupole couplings", "method": {"name": "r²SCAN", "program": "our DFT code", "known_error": "In our tests on 74 crystals, 83 quadrupole couplings of various elements lay typically 10% from the measured ones, and within 25% four times in five, though small ones can be far off."}, "notes": ["The gradients are for atoms at rest. Vzz is the tensor's principal value of largest size. A coupling is the size of eQVzz/h, for the isotope's tabulated quadrupole moment Q (Stone, IAEA, INDC(NDS)-0833, 2021). A site's number counts its element's sites in the structure's order."], "caution": "Some of these results are doubtful; see the notes after them.", "structure": {"cell": {"a": 14.213, "b": 4.033, "c": 6.276, "beta": 106.54}, "sites": [["Mg", "4i", 0.2776, 0, 0.3475], ["Zr", "2a", 0, 0, 0], ["Pd", "4i", 0.0943, 0, 0.4572], ["Pd", "4i", 0.1804, 0, 0.9156], ["Pd", "4i", 0.3606, 0, 0.8148], ["Pd", "4i", 0.458, 0, 0.275]], "relaxed_in": "r²SCAN", "starting_structure": "a calculated one from the Alexandria database"}, "values": {"sites": {"Mg": {"Vzz_1e21_V_per_m2": -0.43, "asymmetry": 0.55, "Vzz_axis": "at 30° to its shortest bond (to Pd)", "isotope": "25Mg", "quadrupole_coupling_size_MHz": 2.05, "highest_NQR_line_MHz": 0.582}, "Zr": {"Vzz_1e21_V_per_m2": 0.91, "asymmetry": 0.94, "isotope": "91Zr", "quadrupole_coupling_size_MHz": 3.85, "highest_NQR_line_MHz": 1.03}, "Pd1": {"Vzz_1e21_V_per_m2": 4.01, "asymmetry": 0.57, "isotope": "105Pd", "quadrupole_coupling_size_MHz": 64.0, "highest_NQR_line_MHz": 18.2}, "Pd2": {"Vzz_1e21_V_per_m2": 5.75, "asymmetry": 0.41, "isotope": "105Pd", "quadrupole_coupling_size_MHz": 91.8, "highest_NQR_line_MHz": 26.7}, "Pd3": {"Vzz_1e21_V_per_m2": -8.2, "asymmetry": 0.5, "isotope": "105Pd", "quadrupole_coupling_size_MHz": 131, "highest_NQR_line_MHz": 37.6}, "Pd4": {"Vzz_1e21_V_per_m2": -5.95, "asymmetry": 0.55, "isotope": "105Pd", "quadrupole_coupling_size_MHz": 95.0, "highest_NQR_line_MHz": 27.0}}}, "ground_state": {"method": "r²SCAN", "program": "our DFT code", "energy_above_hull_meV_per_atom": 59, "magnetic_order": "none"}, "notes_on_the_results": {"notes": ["The gradient at Pd1, Pd2, Pd3 and Pd4 is what is left of large parts that cancel. In our repeats of gradients over 0.3 × 10²¹ V/m² that passed our other checks, our DFT code's and VASP's sizes differed by over a quarter at 3 of 36 sites of Pd and 12 of 55 of Pt.", "At Zr, Pd1, Pd2, Pd3 and Pd4, a coarser mesh of k-points may change the gradient by up to a quarter, or by 0.04 × 10²¹ V/m² where it is small.", "Where the asymmetry is near 1, Vzz's sign and axis say little."]}, "run_times": {"this_property": ["Our DFT code, r²SCAN single point with electric field gradients, 2 runs (11 atoms): 28 s (576 k-points) and 39 s (1,250 k-points) on 16 vCPUs (Intel Xeon)."]}}